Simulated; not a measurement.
{"formula": "YGaO3", "space_group": "P6_3cm", "property": "surface energy and band edges", "of": {"face": "(2 1 -3 0)", "terminations": ["half a plane of O, with 0.5 Ga (out of YGaO) at 0.16 Å, half a plane of O at 0.31 Å, YGa0.5O2 (out of YGaO3) at 0.82 Å and YGaO3 at 1.48 Å beneath it as cut", "Ga0.5O (out of YGaO3), with half a plane of O at 0.50 Å, YGa0.5O (out of YGaO) at 0.66 Å, half a plane of O at 0.81 Å and YGaO3 at 1.32 Å beneath it as cut"]}, "method": {"name": "r²SCAN on a slab", "program": "dft", "known_error": "In our r²SCAN tests on ten faces, ionisation energies were 0.8 eV too low on average and up to 1.7 (MgO and ZnO), and seven faces' affinities 0.4 eV off on average and up to 1.2; the surface energy is untested."}, "notes": ["The band edges are the crystal's own, and leave out the face's states in the gap, which either side may hold.", "The cut isn't flat, but goes round some atoms.", "The cut breaks 10.7 Y–O (2.26 to 2.30 Å) and 5.4 Ga–O (2.03 to 2.04 Å) bonds per nm², for the two new faces together.", "The slab's two sides differ, so its energy and stress are their means, and any pair of numbers is in the order of the terminations.", "The slab is bare and stoichiometric. A learned potential (PET-OMat) chose its cut and starting positions, from which r²SCAN relaxed it, with its middle held. A reconstruction may have been missed.", "The remaining notes are on the crystal's structure and ground state.", "A real form can lie above another if it is made at high pressure or temperature. DFT can also misrank two forms, as r²SCAN puts rutile above anatase, and hcp Co above bcc.", "The gap in r²SCAN is typically 20 to 30% too narrow, by our tests."], "caution": "The crystal's structure or ground state is in some doubt; see the notes after the results.", "values": {"mean_surface_energy_J_per_m2": 0.99, "ionisation_energy_eV": [6.23, 6.22], "electron_affinity_eV": [2.55, 2.55], "filled_surface_states_above_valence_top_eV": 0.32, "mean_tensile_surface_stress_averaged_over_directions_N_per_m": 1.0, "outer_atoms_move_out_from_slab_middle_A": [{"O": 0.05}, {"O": 0.05, "Ga": -0.34}]}, "structure": {"cell": {"a": 6.052, "c": 11.622}, "sites": [["Y", "2a", 0, 0, 0], ["Y", "4b", "1/3", "2/3", 0.0409], ["Ga", "6c", 0.3343, 0, 0.2743], ["O", "2a", 0, 0, 0.2957], ["O", "4b", "1/3", "2/3", 0.2566], ["O", "6c", 0.3071, 0, 0.1124], ["O", "6c", 0.3591, 0, 0.4353]], "relaxed_in": "r²SCAN", "starting_structure": "a calculated one from the Materials Project", "slab": {"atoms": 270, "thickness_A": 17.8, "surface_cell": {"a": 11.62, "b": 16.01, "gamma": 90.0}}}, "ground_state": {"method": "r²SCAN", "program": "dft", "energy_above_hull_meV_per_atom": 38, "magnetic_order": "none"}, "notes_on_the_results": {"notes": ["A calculation of the band edges in HSE06 failed.", "The remaining notes are on the crystal's structure and ground state.", "Another structure of this formula, one built by analogy in space group Pnma, lies 7 meV per atom below the crystal."]}, "run_times": {"this_property": ["The learned potential PET-OMat, first guess at the structure, which DFT may not use (30 atoms): 9 s on 4 vCPUs (Intel Xeon).", "The learned potential PET-OMat, screening and relaxations of candidate slabs, 5 runs: from 14 s (at most 128 atoms) to 8.0 min (at most 200 atoms, 1 face) on 16 vCPUs, summing to 24 min.", "r²SCAN relaxation in a fixed cell (120 atoms, 4 k-points, cell with vacuum, 6 steps): 5 s on one H100 GPU.", "r²SCAN relaxation in a fixed cell, 5 runs (cell with vacuum): from 32 s (60 atoms, 6 k-points, 5 steps) to 3.5 min (270 atoms, 2 k-points, 6 steps) on 16 vCPUs (AMD EPYC), summing to 9.6 min.", "r²SCAN single point, 9 runs (cell with vacuum): from 30 s (60 atoms, 8 k-points) to 5.2 min (270 atoms, 4 k-points) on 16 vCPUs, summing to 18 min.", "r²SCAN single point, 4 runs: from 19 s (30 atoms, 32 k-points) to 60 s (30 atoms, 52 k-points) on 4 vCPUs, summing to 2.7 min.", "r²SCAN single point with band energies, 3 runs (cell with vacuum): from 91 s (90 atoms, 8 k-points, bands at 14 k-points) to 13 min (270 atoms, 4 k-points, bands at 14 k-points) on 16 vCPUs (AMD EPYC), summing to 20 min.", "r²SCAN single point with band energies, 2 runs (30 atoms, bands at 1 k-point): 15 s (18 k-points) and 22 s (32 k-points) on 4 vCPUs (AMD EPYC).", "HSE06 single point with band energies (30 atoms, 18 k-points, bands at 1 k-point): 26 s on 16 vCPUs (AMD EPYC).", "HSE06 single point (120 atoms, 4 k-points, cell with vacuum): 1.9 h on 32 vCPUs (Intel Xeon).", "HSE06 single point (60 atoms, 4 k-points, cell with vacuum): 16 min on 16 vCPUs (AMD EPYC).", "HSE06 single point, out of memory (180 atoms, 2 k-points, cell with vacuum): 24 s on 16 vCPUs (AMD EPYC).", "Together these used 84 vCPU-hours and 5 s of an H100.", "These runs were for 3 cuts of its faces together."]}}